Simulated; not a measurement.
{"formula": "LiBaDyTe3", "space_group": "Cmcm", "property": "band gap", "method": {"name": "HSE06, without phonons or spin–orbit coupling, but for the values that name the coupling", "program": "our DFT code", "known_error": "In our tests on six semiconductors with 4f electrons in the core, HSE06's gap was narrower than the measured one, mostly an edge of absorption, by 0.35 eV on average and by up to 0.6."}, "notes": ["Real 4f levels can lie within the gap, and absorb light below it.", "Coordinates of k are in the reciprocal axes of the conventional cell.", "The remaining notes are on the crystal's structure and ground state.", "Dy is calculated as trivalent, with its 4f electrons held in the core, so their moment and levels are left out. Its PAW file is pslibrary's, regenerated with an added f projector that was set by agreement with VASP.", "The ground state's values with spin–orbit coupling are our DFT code's without it, plus the changes that VASP finds in r²SCAN, since our DFT code can't add it with our PAW files that hold 4f electrons in the core."], "caution": "The crystal's structure or ground state is in some doubt; see the notes after the results.", "structure": {"cell": {"a": 4.516, "b": 14.844, "c": 11.401}, "sites": [["Li", "4c", 0, 0.4712, 0.25], ["Ba", "4c", 0, 0.75, 0.25], ["Dy", "4a", 0, 0, 0], ["Te", "4c", 0, 0.0732, 0.25], ["Te", "8f", 0, 0.3634, 0.0562]], "relaxed_in": "r²SCAN+rVV10", "starting_structure": "a calculated one, made by putting other elements into a structure from the Materials Project or the Crystallography Open Database and relaxing it with the learned potential PET-OMat"}, "values": {"band_gap_eV": 1.51, "gap_type": "indirect", "valence_top_at": "Γ", "conduction_bottom_at": "zone-boundary point k = (0, 1, 0)", "least_direct_gap_eV": 1.72, "least_direct_gap_at": "zone-boundary point k = (0, 1, 0)", "band_gap_with_spin_orbit_eV": 1.25, "least_direct_gap_with_spin_orbit_eV": 1.58}, "ground_state": {"method": "r²SCAN+rVV10", "program": "our DFT code", "energy_above_hull_meV_per_atom": 0, "band_gap_eV": 1.19, "band_gap_with_spin_orbit_eV": 0.93, "magnetic_order_without_4f_moments": "none"}, "notes_on_the_results": {"notes": ["The gap with spin–orbit coupling is HSE06's, less the 0.26 eV that the coupling takes from the gap in VASP's r²SCAN on this structure. That is only an estimate, and may be too wide, since VASP's band edges weren't searched for. The least direct gap with it is estimated in the same way. The coupling can't be added in our DFT code, since our PAW files with 4f electrons in the core are only scalar-relativistic.", "The remaining notes are on the crystal's structure and ground state.", "The ground state's band edges weren't searched for again with spin–orbit coupling, so its gap with that may be too wide."]}, "run_times": {"this_property": ["Our DFT code, HSE06 single point (12 atoms, 48 k-points): 3.9 min on 16 vCPUs (Intel Xeon)."]}}